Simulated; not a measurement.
{"formula": "LaPd3B", "space_group": "P4mm", "property": "Bader charges", "method": {"name": "r²SCAN, with Bader's analysis of the density", "program": "our DFT code", "known_error": "In our tests on over 100 crystals, our DFT code's and VASP's mean charges of an element differed by 0.01 e in the median, and by about 0.3 e at most, in perchlorates, where our DFT code's match a calculation with all the electrons."}, "notes": ["Sites are numbered by element in the order of the structure's list, and are given only where an element's atoms differ by 0.05 e or more.", "A Bader charge is not an oxidation state: in a salt it's usually smaller, and in an alloy it also counts how the atoms share the space.", "Our own script averages the atoms' charges, and gives any maximum of the density on a bond between two like atoms of a non-metal or metalloid to those atoms.", "Electrons between the atoms, as in an electride, count as an atom's unless the density has a maximum there."], "values": {"mean_charges_e": {"La": 1.62, "Pd": -0.52, "B": -0.06}, "charges_of_unlike_sites_e": {"Pd1": -0.66, "Pd2": -0.45}, "mean_basin_volumes_Å3": {"La": 19.3, "Pd": 18.3, "B": 8.8}}, "structure": {"cell": {"a": 4.06, "c": 5.039}, "sites": [["La", "1a", 0, 0, 0], ["Pd", "1b", 0.5, 0.5, 0.1127], ["Pd", "2c", 0.5, 0, 0.508], ["B", "1b", 0.5, 0.5, 0.6817]], "relaxed_in": "r²SCAN", "starting_structure": "a calculated one from the Open Quantum Materials Database"}, "ground_state": {"method": "r²SCAN", "program": "our DFT code", "energy_above_hull_meV_per_atom": 48, "magnetic_order": "none"}, "run_times": {"this_property": ["Our DFT code, r²SCAN single point with Bader charges (5 atoms, 1,008 k-points): 13 s on 4 vCPUs (AMD EPYC)."]}}